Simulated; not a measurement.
{"title": "PH₃(g) → PH₂* + H*, at the two atoms of one dimer (bare Ge and bare Ge) on Si(001)-2×1, with its top three layers of Ge", "sort": "dissociative adsorption", "process": "epitaxy on Si from the vapour, or its doping, pretreatment or contamination", "equation": "PH₃(g) → PH₂* + H*", "surface": "Si(001)-2×1, with its top three layers of Ge: rows of dimers, eight to a cell. It is clean. The site is the two atoms of one dimer (Ge and Ge), which are bare. In the equation, * marks a group on the surface.", "molecules": ["phosphine"], "series": [{"series": "dissociative adsorption, as the top layers change (reaction: PH₃(g) → PH₂* + H*; crystal: Si; face: (001)-2×1; cover of the other sites: none; site: the two atoms of one dimer)", "what_changes": "the top layers", "here": "with its top three layers of Ge, at the two atoms of one dimer (bare Ge and bare Ge)"}, {"series": "dissociative adsorption, as the reaction changes (crystal: Si; face: (001)-2×1; cover of the other sites: none; top layers: with its top three layers of Ge; at the two atoms of one dimer (bare Ge and bare Ge))", "what_changes": "the reaction", "here": "PH₃(g) → PH₂* + H*"}], "method": {"slab": "The slab has 7 atomic layers, and was built at the bulk's r²SCAN+rVV10 lattice constants. Its lowest two layers are held, as is the underside's ending of H. The top's reconstruction and cover were chosen, and weren't tested against others. For this record DFT relaxed all but the 64 held atoms of the slab's 144 (Ge₄₈Si₆₄H₃₂), in a periodic cell of 15.37 by 15.37 Å at 90° (2.36 nm²) that is 25 Å high.", "dft": "Plane-wave PAW DFT in our DFT code, with a cutoff of 510 eV (around which the plane waves fade out), the single k-point (0.25, 0.25), Gaussian smearing of 0.02 eV and a dipole correction. Each gas is one molecule in a box, at the same cutoff. Structures were converged on r²SCAN+rVV10's own forces, to 0.03 eV/Å unless a doubt says otherwise, by our optimiser, in which a learned potential only chooses the next point. Each energy is then a single point with a search for lower electronic states, magnetic ones included. The values in HSE06-D3(BJ), rev-vdW-DF2 and RPBE are such single points on r²SCAN+rVV10's structures, and not those methods' own minima or saddles. RPBE has no dispersion term, so can put a state that dispersion binds, as it does a large adsorbed molecule, far too high.", "search": "Paths were searched with the potential PET-MAD (PET-MAD-S 1.6, learned from r²SCAN without spin), with D3(BJ) added. From 2 choices of reacting atoms it relaxed 212 poses with the bonds half made, tried to climb from 24 of them to saddles, and drove the bonds from 36 other starts, and found 27 paths, repeats included. Some of those tries were on this slab with its other bare atoms of group IV capped by H, since the potential can let them catch the fragments. A saddle from there was only a first guess on the bare slab. 3 of the lowest paths were then tried in DFT. The record gives one that runs downhill from the gas if there is one, and otherwise the lowest, preferring those without side reactions. Each saddle has a negative curvature in DFT, and was followed down on both sides. A lower path, or another reaction altogether, may exist. Any barrier between the gas and the path's start wasn't searched for in DFT.", "zero_point_terms": "They are harmonic, from the vibrations of 10 atoms at and around the reacting bonds, with all the others held. Each is for r²SCAN+rVV10's own states, and needn't suit a method whose value is between others.", "warnings": "The optimiser's points go through the program's interface for dynamics, which can warn of a trajectory's energy whenever the search jumps to an unrelated structure. A real change of electronic state at a given structure shows against its single point, and is then listed as a doubt."}, "known_errors": ["This sort of step missed our check against measurements. Against 3 measured activation energies of hydrides' and HCl's sticking on Si(001) and Ge(001), with zero-point terms added and the lowest of our mechanisms for each, r²SCAN+rVV10 was off by 0.33 eV on average (98% of their mean size), and too low in each. On the same structures the error was 0.26 eV (77%) in HSE06-D3(BJ), 0.21 eV (62%) in rev-vdW-DF2, 0.19 eV (57%) in RPBE. An apparent activation energy of sticking is only a rough measure of the saddle's energy from the gas.", "In 94 random steps of this kind, a second search with two to four times the tries found a path more than 0.1 eV lower, or one with no barrier, in 6, where barriers averaged 1.0 eV. Six slower ones hadn't ended, and neither search can find a mechanism that wasn't among its routes.", "On our structures, mostly of non-metals, VASP's single points repeated 133 of r²SCAN+rVV10's barriers to 0.008 eV on average (1% of their mean size), and 159 reaction energies to 0.012 eV (1%). A finer k-mesh moved such values by under 0.01 eV on average (under 1%), and by 0.17 eV at most.", "Energies are electronic ones, extrapolated to no smearing, with no zero-point, thermal or entropy terms and no spin–orbit coupling. They hold for this slab and coverage, and the slab's size wasn't varied for this case."], "reacting_bonds": {"site_and_mechanism": "PH₂ goes to a surface Ge atom and H to the other", "bonds_to_form": ["P145–Ge12", "H146–Ge11"], "bonds_to_break": ["P145–H146"]}, "outcome": "One saddle was found on the path.", "values": [{"quantity": "barrier", "definition": "The energy of the saddle less that of the path's start.", "eV": {"r²SCAN+rVV10": 0.95, "HSE06-D3(BJ)": 1.08, "rev-vdW-DF2": 0.97, "RPBE": 0.95}, "agreement": "The slab's 3 methods with dispersion span 0.13 eV, or 14% of r²SCAN+rVV10's value.", "zero_point_term_to_add_eV": {"r²SCAN+rVV10": -0.11}}, {"quantity": "saddle's energy from the gas", "definition": "The energy of the saddle less that of the reactants apart. It's negative where the saddle lies below the gas's level.", "eV": {"r²SCAN+rVV10": -0.12, "HSE06-D3(BJ)": -0.1, "rev-vdW-DF2": 0.13, "RPBE": 0.57}, "agreement": "The slab's 3 methods with dispersion disagree on the sign, and span 0.25 eV, or 208% of r²SCAN+rVV10's value. RPBE, without dispersion, has the opposite sign to r²SCAN+rVV10.", "zero_point_term_to_add_eV": {"r²SCAN+rVV10": -0.02}}, {"quantity": "reverse barrier", "definition": "The energy of the saddle less that of the path's end.", "eV": {"r²SCAN+rVV10": 1.42, "HSE06-D3(BJ)": 1.5, "rev-vdW-DF2": 1.3, "RPBE": 1.33}, "agreement": "The slab's 3 methods with dispersion span 0.20 eV, or 14% of r²SCAN+rVV10's value.", "zero_point_term_to_add_eV": {"r²SCAN+rVV10": -0.06}}, {"quantity": "adsorption energy", "definition": "The energy of the path's start less that of the reactants apart. It's negative where the gas binds. In that state Ge12–P145 formed already, though none of the step's bonds has parted. Only places near the reacting sites were searched.", "eV": {"r²SCAN+rVV10": -1.06, "HSE06-D3(BJ)": -1.18, "rev-vdW-DF2": -0.83, "RPBE": -0.38}, "agreement": "The slab's 3 methods with dispersion agree on the sign, and span 0.35 eV, or 33% of r²SCAN+rVV10's value. RPBE, without dispersion, has the same sign as r²SCAN+rVV10.", "zero_point_term_to_add_eV": {"r²SCAN+rVV10": 0.08}}, {"quantity": "reaction energy", "definition": "The energy of the path's end less that of the reactants apart. It's negative where the step releases energy. The product is the minimum in which this path ends, and may not be the lowest.", "eV": {"r²SCAN+rVV10": -1.54, "HSE06-D3(BJ)": -1.6, "rev-vdW-DF2": -1.16, "RPBE": -0.76}, "agreement": "The slab's 3 methods with dispersion agree on the sign, and span 0.44 eV, or 29% of r²SCAN+rVV10's value. RPBE, without dispersion, has the same sign as r²SCAN+rVV10.", "zero_point_term_to_add_eV": {"r²SCAN+rVV10": 0.04}}], "rate_constants": {"about": "log₁₀ of rates in s⁻¹ over one saddle at one site, by harmonic transition-state theory. Each takes its method's energies, and r²SCAN+rVV10's quantum vibrations of the atoms that the zero-point terms cover, with those under 50 cm⁻¹ raised to that. The spread is that of the methods with dispersion. It isn't the whole error, since tunnelling, other paths, anharmonic motion and the other atoms' entropy are left out. None is given where a barrier is too low for the theory, or from a molecule that the method binds by under 3kT. They haven't been checked against measurements, and aren't rates of growth or etching.", "tables": [{"of": "From the gas over the saddle. It's for a free site and an ideal gas at 1 Torr, and holds while adsorbed molecules mostly desorb again. None is given where they would mostly fill the site.", "rates": [{"celsius": 400, "log10_per_second": {"r²SCAN+rVV10": 2.9, "HSE06-D3(BJ)": 2.8, "rev-vdW-DF2": 1.0, "RPBE": -2.2}, "spread_in_decades": 1.9}, {"celsius": 600, "log10_per_second": {"r²SCAN+rVV10": 2.8, "HSE06-D3(BJ)": 2.7, "rev-vdW-DF2": 1.4, "RPBE": -1.2}, "spread_in_decades": 1.4}, {"celsius": 800, "log10_per_second": {"r²SCAN+rVV10": 2.8, "HSE06-D3(BJ)": 2.7, "rev-vdW-DF2": 1.6, "RPBE": -0.4}, "spread_in_decades": 1.2}, {"celsius": 1000, "log10_per_second": {"r²SCAN+rVV10": 2.8, "HSE06-D3(BJ)": 2.7, "rev-vdW-DF2": 1.8, "RPBE": 0.1}, "spread_in_decades": 1.0}]}, {"of": "From the path's start over the saddle. The molecule can desorb instead, so this doesn't rank gases by how readily they react.", "rates": [{"celsius": 400, "log10_per_second": {"r²SCAN+rVV10": 5.9, "HSE06-D3(BJ)": 4.9, "rev-vdW-DF2": 5.7, "RPBE": 5.8}, "spread_in_decades": 1.0}, {"celsius": 600, "log10_per_second": {"r²SCAN+rVV10": 7.3, "HSE06-D3(BJ)": 6.6, "rev-vdW-DF2": 7.2, "RPBE": 7.3}, "spread_in_decades": 0.7}, {"celsius": 800, "log10_per_second": {"r²SCAN+rVV10": 8.3, "HSE06-D3(BJ)": 7.7, "rev-vdW-DF2": 8.2, "RPBE": 8.3}, "spread_in_decades": 0.6}, {"celsius": 1000, "log10_per_second": {"r²SCAN+rVV10": 8.9, "HSE06-D3(BJ)": 8.4, "rev-vdW-DF2": 8.9, "RPBE": null}, "spread_in_decades": 0.5}]}, {"of": "Backwards from the path's end over the saddle.", "rates": [{"celsius": 400, "log10_per_second": {"r²SCAN+rVV10": 2.4, "HSE06-D3(BJ)": 1.8, "rev-vdW-DF2": 3.4, "RPBE": 3.1}, "spread_in_decades": 1.6}, {"celsius": 600, "log10_per_second": {"r²SCAN+rVV10": 4.8, "HSE06-D3(BJ)": 4.4, "rev-vdW-DF2": 5.5, "RPBE": 5.4}, "spread_in_decades": 1.1}, {"celsius": 800, "log10_per_second": {"r²SCAN+rVV10": 6.3, "HSE06-D3(BJ)": 5.9, "rev-vdW-DF2": 6.9, "RPBE": 6.8}, "spread_in_decades": 1.0}, {"celsius": 1000, "log10_per_second": {"r²SCAN+rVV10": 7.3, "HSE06-D3(BJ)": 7.0, "rev-vdW-DF2": 7.8, "RPBE": 7.7}, "spread_in_decades": 0.8}]}]}, "states": {"about": "All of these are r²SCAN+rVV10's, unless a key names another method. An atom's number is its place in the cell, and a bonded neighbour is any atom within about 1.3 times the sum of the covalent radii, which at a saddle can be a mere contact. Energies count from the surface before the step, with any arriving gas far away. An imaginary wavenumber is from DFT's curvature along a direction that the optimiser's model gave, so its size is a lower limit. Stiff vibrations are the harmonic ones above 1300 cm⁻¹, of the atoms around the reacting bonds alone. Bader's charges are left out where their basins were doubtful, and on a slab with covalent bonds between like atoms, where their signs can mislead. Löwdin's are on another scale, and are too positive by the electrons that their orbitals miss, as their mean shows. A slab's gap and edges are those of the whole thin slab at its k-points, surface states and underside included, so they aren't the material's own. Those points omit Γ, so they can overstate even the slab's gap, and serve only to compare states. Where a molecule has no bound empty level, its LUMO is a state of its box. The dipole is the whole cell's, and is positive where its positive end is on top.", "in_order": [{"state": "the surface before the step", "is": "a minimum", "bonded_neighbours_Å": {"Ge11": "Ge23 2.49, Ge27 2.49, Ge12 2.51", "Ge12": "Ge24 2.40, Ge28 2.40, Ge11 2.51"}, "loewdin_charges_e": {"Ge11": -0.09, "Ge12": 0.22, "mean of all atoms": 0.04}, "gap_eV": {"r²SCAN+rVV10": 0.83, "HSE06-D3(BJ)": 1.22}, "band_edges_from_the_vacuum_eV": {"r²SCAN+rVV10": {"highest_filled": -5.01, "lowest_empty": -4.18}, "HSE06-D3(BJ)": {"highest_filled": -5.13, "lowest_empty": -3.91}}, "dipole_e_Å": -0.07}, {"state": "the arriving gas", "is": "a molecule of PH₃", "lengths_Å": {"P145–H146": 1.42}, "stiff_vibrations_per_cm": [2395, 2403, 2405], "bonded_neighbours_Å": {"P145": "H146 1.42, H147 1.42, H148 1.42", "H146": "P145 1.42"}, "loewdin_charges_e": {"P145": 0.06, "H146": 0.04, "mean of all atoms": 0.05}, "homo_lumo_gap_eV": {"r²SCAN+rVV10": 6.77, "HSE06-D3(BJ)": 6.92}}, {"state": "the path's start", "is": "a minimum", "energy_eV": -1.06, "lengths_Å": {"P145–Ge12": 2.38, "H146–Ge11": 4.23, "P145–H146": 1.41}, "stiff_vibrations_per_cm": [2350, 2450, 2464], "bonded_neighbours_Å": {"Ge11": "Ge27 2.50, Ge23 2.50, Ge12 2.57", "Ge12": "P145 2.38, Ge24 2.43, Ge28 2.43, Ge11 2.57", "P145": "H146 1.41, H147 1.41, H148 1.42, Ge12 2.38", "H146": "P145 1.41"}, "loewdin_charges_e": {"Ge11": -0.12, "Ge12": 0.04, "P145": 0.45, "H146": 0.08, "mean of all atoms": 0.04}, "gap_eV": {"r²SCAN+rVV10": 0.84, "HSE06-D3(BJ)": 1.22}, "dipole_e_Å": 0.38}, {"state": "the saddle", "is": "a saddle", "energy_eV": -0.12, "lengths_Å": {"P145–Ge12": 2.35, "H146–Ge11": 1.92, "P145–H146": 1.66}, "angles_deg": {"H146–P145–Ge12": 85, "P145–H146–Ge11": 119}, "imaginary_wavenumber_per_cm": 894, "stiff_vibrations_per_cm": [2309, 2436], "bonded_neighbours_Å": {"Ge11": "H146 1.92, Ge27 2.44, Ge23 2.44, Ge12 2.52", "Ge12": "P145 2.35, Ge24 2.41, Ge28 2.41, Ge11 2.52", "P145": "H147 1.41, H148 1.43, H146 1.66, Ge12 2.35", "H146": "P145 1.66, Ge11 1.92"}, "loewdin_charges_e": {"Ge11": -0.09, "Ge12": 0.04, "P145": 0.23, "H146": 0.06, "mean of all atoms": 0.04}, "gap_eV": {"r²SCAN+rVV10": 0.86, "HSE06-D3(BJ)": 1.24}, "dipole_e_Å": 0.21}, {"state": "the path's end", "is": "a minimum", "energy_eV": -1.54, "lengths_Å": {"P145–Ge12": 2.33, "H146–Ge11": 1.54, "P145–H146": 3.93}, "stiff_vibrations_per_cm": [2063, 2339, 2357], "bonded_neighbours_Å": {"Ge11": "H146 1.54, Ge27 2.42, Ge23 2.42, Ge12 2.48", "Ge12": "P145 2.33, Ge24 2.42, Ge28 2.43, Ge11 2.48", "P145": "H147 1.42, H148 1.43, Ge12 2.33", "H146": "Ge11 1.54"}, "loewdin_charges_e": {"Ge11": 0.11, "Ge12": 0.09, "P145": 0.01, "H146": -0.01, "mean of all atoms": 0.04}, "gap_eV": {"r²SCAN+rVV10": 0.85, "HSE06-D3(BJ)": 1.24}, "dipole_e_Å": -0.09}]}, "structures": {"about": "Positions in Å of the reacting groups and the atoms that hold them, with the vacuum along +z. The slab is periodic in its plane, so two bonded atoms may be printed a cell apart. The minima and saddles are r²SCAN+rVV10's.", "the path's start": "Ge11 8.21 7.69 15.67; Ge12 10.69 7.69 14.97; Ge23 7.77 5.92 13.95; Ge24 11.44 5.63 13.91; Ge27 7.77 9.45 13.95; Ge28 11.45 9.74 13.92; P145 11.91 7.70 17.02; H146 11.63 6.68 17.94; H147 11.75 8.85 17.82; H148 13.32 7.62 16.91", "the saddle": "Ge11 8.37 7.68 15.40; Ge12 10.86 7.68 14.99; Ge23 7.76 5.84 13.92; Ge24 11.47 5.61 13.93; Ge27 7.74 9.53 13.94; Ge28 11.47 9.77 13.95; P145 10.78 7.57 17.33; H146 9.15 7.36 17.13; H147 10.74 8.93 17.73; H148 11.88 7.12 18.12", "the path's end": "Ge11 8.46 7.68 15.22; Ge12 10.94 7.69 15.18; Ge23 7.76 5.79 13.90; Ge24 11.44 5.66 13.94; Ge27 7.76 9.58 13.90; Ge28 11.45 9.71 13.94; P145 11.68 7.54 17.39; H146 7.83 7.68 16.62; H147 11.57 8.94 17.61; H148 13.05 7.63 17.03"}, "run_times": ["relaxations with the learned potential PET-MAD and D3(BJ) (144 atoms): 39 s on 8 vCPUs (AMD EPYC).", "r²SCAN+rVV10 relaxation in our DFT code, with the learned potential PET-MAD choosing the steps, 3 runs (144 to 148 atoms): 66 to 136 s each on 16 vCPUs (AMD EPYC, Intel Xeon).", "r²SCAN+rVV10 single point in our DFT code, with a search for lower electronic states, 6 runs (144 to 148 atoms): 159 to 336 s each on 16 vCPUs (AMD EPYC, Intel Xeon).", "search for the step's paths with the learned potential PET-MAD and D3(BJ), 2 runs (148 to 162 atoms): 2,436 to 4,310 s each on 16 vCPUs (AMD EPYC, Intel Xeon).", "r²SCAN+rVV10 relaxation of a molecule in our DFT code, with the learned potential PET-MAD choosing the steps, 2 runs (4 atoms): 12 to 22 s each on 8 vCPUs (AMD EPYC).", "r²SCAN+rVV10 single point of a molecule in our DFT code, with a search for lower electronic states (4 atoms): 16 s on 8 vCPUs (AMD EPYC).", "r²SCAN+rVV10 search for saddles and their ends in our DFT code, with the learned potential PET-MAD choosing the steps (148 atoms): 2,433 s on 16 vCPUs (Intel Xeon).", "rev-vdW-DF2 single point of a molecule in our DFT code, with a search for lower electronic states (4 atoms): 9 s on 8 vCPUs (AMD EPYC).", "RPBE single point of a molecule in our DFT code, with a search for lower electronic states (4 atoms): 6 s on 8 vCPUs (AMD EPYC).", "HSE06-D3(BJ) single point of a molecule in our DFT code, with a search for lower electronic states (4 atoms): 10 s on 8 vCPUs (AMD EPYC).", "rev-vdW-DF2 single point in our DFT code, with a search for lower electronic states (144 atoms): 156 s on 16 vCPUs (Intel Xeon).", "RPBE single point in our DFT code, with a search for lower electronic states (144 atoms): 313 s on 16 vCPUs (Intel Xeon).", "HSE06-D3(BJ) single point in our DFT code, with a search for lower electronic states (144 atoms): 700 s on 16 vCPUs (AMD EPYC 9R45).", "rev-vdW-DF2 single points on 3 structures in our DFT code, with a search for lower electronic states (148 atoms): 500 s on 16 vCPUs (Intel Xeon 6975P-C).", "RPBE single points on 3 structures in our DFT code, with a search for lower electronic states (148 atoms): 561 s on 16 vCPUs (Intel Xeon 6975P-C).", "HSE06-D3(BJ) single points on 3 structures in our DFT code, with a search for lower electronic states (148 atoms): 2,134 s on 16 vCPUs (AMD EPYC 9R45).", "r²SCAN+rVV10 force constants by finite differences in our DFT code, 4 runs (144 to 148 atoms): 938 to 2,884 s each on 16 vCPUs (AMD EPYC, Intel Xeon).", "r²SCAN+rVV10 force constants by finite differences in our DFT code (4 atoms): 36 s on 8 vCPUs (AMD EPYC)."]}